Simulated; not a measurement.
{"material": "amorphous Zr₅₀Bi₃₀Pb₂₀ oxide", "nominal_atomic_percent": {"Bi": 11.32, "O": 62.26, "Pb": 7.55, "Zr": 18.87}, "how_its_cells_were_made": "The learned potential PET-MAD-S 1.6 cooled 6 melts of about 101 atoms (starting temperature 4000 to 4500 K) at 89 to 99 K/ps, with its pressure corrected to DFT's, to 45% of their starting temperature, and then to 300 K in a few ps. VASP, in r²SCAN+rVV10 without spin, then relaxed each glass's atoms and volume at 0 K. Springs kept the hot anions from pairing. So fast a quench leaves more disorder than a real glass has, and the composition may really crystallise or unmix.", "cell": "Number 5 of 6. One cell's values scatter about the glass's.", "atoms_in_the_cell": {"Bi": 12, "O": 64, "Pb": 8, "Zr": 19}, "structure": {"method": "A learned potential's quench, last relaxed in r²SCAN+rVV10 by our DFT code.", "cubic_cell_side_angstrom": 12.135, "positions_angstrom": {"Bi": [[5.35, 0.6, 9.87], [4.81, 11.09, 6.78], [5.23, 3.06, 7.14], [1.65, 10.2, 3.49], [11.51, 10.61, 0.92], [1.03, 9.16, 6.84], [0.65, 6.67, 0.85], [4.45, 7.85, 2.28], [9.42, 12.11, 9.74], [3.29, 3.86, 3.48], [10.1, 0.34, 3.38], [2.02, 4.92, 7.13]], "O": [[11.53, 10.86, 3.42], [1.99, 10.73, 5.52], [11.58, 0.11, 9.31], [6.27, 7.78, 9.37], [2.72, 7.21, 0.65], [8.43, 6.8, 4.37], [6.43, 7.39, 6.45], [10.88, 10.19, 11.05], [7.56, 9.7, 11.78], [7.28, 1.03, 10.63], [5.27, 3.57, 2.61], [8.47, 7.04, 11.95], [11.65, 8.94, 8.79], [3.65, 0.74, 7.1], [6.39, 5.25, 4.49], [4.07, 4.05, 5.43], [5.45, 5.22, 7.46], [1.6, 10.97, 11.46], [8.56, 9.4, 6.21], [1.36, 4.82, 5.14], [8.89, 9.95, 9.34], [0.62, 6.41, 7.7], [9.46, 11.88, 1.42], [9.65, 3.4, 6.42], [2.84, 8.38, 3.44], [2.98, 6.69, 6.08], [8.57, 5.61, 7.05], [6.32, 3.44, 11.92], [4.33, 8.62, 11.19], [1.37, 5.78, 10.67], [7.58, 5.06, 9.72], [1.46, 8.54, 10.36], [8.26, 3.65, 3.37], [8.88, 0.03, 7.64], [6.39, 0.41, 6.56], [0.67, 8.46, 4.54], [6.39, 10.31, 5.12], [4.26, 1.31, 11.63], [0.77, 8.88, 1.19], [8.69, 10.98, 3.81], [6.91, 2.7, 8.53], [6.99, 3.12, 5.92], [5.13, 11.16, 11.27], [3.69, 5.95, 3.5], [9.83, 9.23, 1.07], [7.56, 8.7, 2.65], [9.01, 7.44, 9.15], [0.94, 5.89, 2.76], [0.01, 3.8, 7.22], [10.83, 5.28, 9.22], [4.04, 1.34, 2.04], [9.42, 2.32, 9.07], [6.36, 11.55, 1.76], [9.33, 3.92, 11.35], [5.67, 10.68, 8.77], [10.54, 5.23, 5.02], [3.32, 4.3, 0.53], [11.24, 10.02, 6.42], [3.59, 10.12, 1.46], [10.57, 7.43, 6.68], [10.89, 7.25, 11.07], [5.32, 7.81, 4.24], [8.71, 1.07, 5.22], [1.66, 10.8, 8.2]], "Pb": [[10.55, 8.91, 4.56], [11.62, 3.33, 5.01], [6.87, 5.03, 2.27], [3.57, 5.88, 11.08], [11.51, 3.02, 9.43], [9.26, 7.2, 2.03], [1.52, 0.43, 6.85], [6.8, 1.95, 3.93]], "Zr": [[10.66, 5.49, 7.1], [9.31, 8.78, 11.03], [1.81, 6.75, 4.29], [7.17, 8.4, 4.8], [7.98, 10.43, 1.64], [0.21, 7.02, 9.66], [9.83, 8.93, 7.77], [8.42, 2.05, 7.2], [9.3, 5.77, 10.6], [4.62, 2.88, 0.68], [7.71, 3.07, 10.46], [7.95, 11.38, 5.83], [0.46, 10.58, 9.83], [4.57, 11.86, 1.01], [4.96, 6.15, 5.54], [2.55, 9.23, 11.94], [5.95, 9.43, 10.39], [7.03, 6.4, 8.22], [8.37, 4.86, 5.11]]}}, "density": {"method": "The volume that VASP's r²SCAN+rVV10 gave after the learned potential's quench.", "known_error": "It was 4% from the measured density (root mean square) in 45 oxide glasses and dense films.", "g_per_cm3": 6.43}, "thermal_conductivity": {"method": "Calculated by the harmonic theory of Allen and Feldman, in r²SCAN+rVV10 without spin, by our plane-wave PAW DFT code. That relaxed the cell's atoms again at its volume, to 0.003 eV/Å, and found its force constants by perturbation theory, at 500 eV and Γ. They were interpolated to 4×4×4 wavevectors, with the long-ranged forces of the Born charges. A mode's diffusivity sums its couplings to the others by the heat flux, and we gave that sum's delta function a Gaussian's standard deviation of 0.93 meV, which is four spacings of the lower half of the modes. The modes have Bose–Einstein statistics, and the structure is frozen at every temperature. Anharmonicity, the long free paths of sound waves, any electrons' heat and a film's interfaces are left out.", "known_error": "It usually reads low, and it failed its check on films. For about 55 bulk oxide glasses at room temperature, it gave a median 0.8 of the measured value, and 0.65 to 1.1 for eight in ten. About a quarter of those were measured as diffusivities, which we multiplied by our own heat capacities. For 19 oxide and nitride films the median was 0.8 too, but that range was 0.5 to 1.6, and it predicted the changes between one laboratory's films no better than assuming none. In–Zn and In–Ga–Zn oxides read 0.45 to 0.75, and no oxide of Hf or Zr could be checked. Other temperatures are nearly unchecked, and the cold values can be much lower still, as Si₃N₄'s was at 100 K.", "at_300_k_w_per_m_k": 0.52, "along_x_y_and_z_at_300_k_w_per_m_k": [0.528, 0.52, 0.512], "by_temperature_w_per_m_k": {"100 K": 0.257, "150 K": 0.357, "200 K": 0.432, "250 K": 0.484, "300 K": 0.52, "400 K": 0.564, "500 K": 0.588, "600 K": 0.602}}, "dielectric_response": {"method": "Perturbation theory in r²SCAN+rVV10 by our DFT code, on a shifted 2×2×2 mesh, with the ions' part from the harmonic modes at Γ. One soft mode can dominate that part in a cell.", "known_error": "These weren't themselves checked against measurements. In 356 oxide cells both constants were a median 2% above those of a method in VASP, whose static constant erred by about 25% against measured oxides. That one was 1.6 to 1.8 times too high for five of nine films with much La or Zr, and only 0.4 to 0.6 of the four highest measured constants, those of Nb₂O₅, SrTa₂O₆, LaLuO₃ and a bismuth borate.", "electronic_dielectric_constant": 4.42, "static_dielectric_constant": 21.4, "mean_born_charges_e": {"Bi": 3.81, "O": -2.53, "Pb": 2.77, "Zr": 4.94}}, "run_times": ["r²SCAN+rVV10 relaxation, perturbation theory with a field and Allen–Feldman sums in our DFT code (103 atoms): 917 s on 16 vCPUs (AMD EPYC)."]}